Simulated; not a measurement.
{"formula": "Co2NbGa", "space_group": "Fm-3m", "property": "relaxed structure and formation energy", "method": {"name": "r²SCAN", "program": "dft", "known_error": "On magnetic metals in our tests, it missed measured formation enthalpies by 0.08 eV per atom and volumes by 2% on average."}, "notes": ["A learned potential took the relaxation's first steps, and DFT finished it. No distortion of lower symmetry was looked for, except any that an order of spins or orbitals brings, so the crystal may be unstable against one.", "The hull is built from a list of measured and predicted phases of these elements, in the same method. Most of those were relaxed by a learned potential and then loosely by DFT, which in a few left the potential's cell as it was.", "In our tests the cohesive energies of 22 transition metals missed by 0.4 eV per atom on average, and a compound carries its elements' errors in proportion.", "The states at the Fermi level are averaged over about 0.1 eV.", "Our list of phases has no other structure of this formula, so none was compared.", "r²SCAN puts the magnetic metals Cr, Fe and Co too low in energy beside many of their compounds, so one that has been made can seem unstable, most of all where that element is among its competing phases. In our tests, the formation energies of CoSb, Co₂P, Zr₂Co, HfCo₂, FeGe, FeSi and Cr₃Si lay about 0.1 to 0.2 eV per atom above measured ones, but those of Pt's alloys with Cr or Fe (CrPt₃, FePt, FePt₃ and Fe₃Pt) lay about as far below.", "r²SCAN can give a metal moments that are too large, or that the real one lacks, and can choose the wrong order."], "structure": {"cell": {"a": 5.924}, "sites": [["Co", "8c", 0.25, 0.25, 0.25], ["Nb", "4a", 0, 0, 0], ["Ga", "4b", 0.5, 0.5, 0.5]], "relaxed_in": "r²SCAN", "before_relaxation": {"source": "a measured one from the Crystallography Open Database", "space_group": "Fm-3m", "cell": {"a": 5.95}, "sites": [["Co", "8c", 0.25, 0.25, 0.25], ["Nb", "4a", 0, 0, 0], ["Ga", "4b", 0.5, 0.5, 0.5]]}}, "values": {"formation_energy_eV_per_atom": -0.344, "energy_above_hull_meV_per_atom": 0, "cohesive_energy_eV_per_atom": 5.03, "band_gap_eV": 0.0, "states_at_fermi_level_per_eV_per_atom": 0.2, "unenhanced_sommerfeld_coefficient_mJ_per_K2_per_mol_of_atoms": 0.47, "density_g_per_cm3": 8.96, "volume_Å3_per_atom": 12.99, "magnetic_order": "ferromagnetic", "kind_of_order_is_decided_in_this_method": true, "net_moment_μB_per_formula_unit": 2.0, "dimensions_of_bonding": 3, "is_polar": false, "nearest_neighbours_Å": {"Co–Ga": 2.57, "Co–Nb": 2.57}, "neighbours": {"Co": "4 Nb at 2.57 Å, 4 Ga at 2.57 Å and 6 Co at 2.96 Å", "Nb": "8 Co at 2.57 Å and 6 Ga at 2.96 Å", "Ga": "8 Co at 2.57 Å and 6 Nb at 2.96 Å"}, "lowest_mixture_of_other_formulas": [{"formula": "Co", "share_of_atoms": 0.45}, {"formula": "Nb2CoGa3", "space_group": "P6_3/mmc", "share_of_atoms": 0.3, "formation_energy_eV_per_atom": -0.386, "structure_is_from": "Alexandria"}, {"formula": "Nb3Ga2", "space_group": "P4/mbm", "share_of_atoms": 0.25, "formation_energy_eV_per_atom": -0.449, "structure_is_from": "the Materials Project"}], "energy_above_that_mixture_meV_per_atom": -116}, "measured": ["Measured at an unlisted temperature: a = 5.950 Å (Journal of Magnetism and Magnetic Materials 25, 90, 1981; COD 1524143). The relaxed volume is 1.3% smaller.", "Measured: saturation moment per atom 0.3475 μB.", "Measured: saturation moment per atom 0.347 μB (at 4.2 or 5 K).", "Measured: volume 13.17 Å³/atom (diffraction)."], "notes_on_the_results": {"notes": ["The formation energy is relative to ferromagnetic fcc Co (lower in r²SCAN than its usual form), bcc Nb and α-Ga.", "The relaxed crystal is itself among the listed phases, one from the Materials Project, and the Materials Project or the COD lists a sample in its space group.", "Its electrons could fill whole bands, but these overlap the next by at least 1.21 eV."]}, "run_times": {"relaxation_and_ground_state": ["r²SCAN single point, 10 runs: from 3 s (4 atoms, 1,024 k-points, light settings) to 67 s (8 atoms, 810 k-points, spin-polarised) on 4 vCPUs, summing to 2.9 min.", "r²SCAN single point, 2 runs (16 atoms, spin-polarised): 12 s (432 k-points) and 20 s (256 k-points, light settings) on 16 vCPUs (AMD EPYC).", "r²SCAN relaxation (4 atoms, 9×9×9 k-mesh, spin-polarised, 4 steps): 13 s on 4 vCPUs (AMD EPYC).", "r²SCAN relaxation, 4 runs (spin-polarised): from 39 s (4 atoms, 16×16×16 k-mesh, 3 steps) to 75 s (16 atoms, 196 k-points, 5 steps) on 16 vCPUs (AMD EPYC), summing to 3.7 min.", "r²SCAN single point with band energies, 2 runs (4 atoms, 16×16×16 k-mesh, spin-polarised): 15 s (bands at 5 k-points) and 18 s (bands at 145 k-points) on 4 vCPUs (AMD EPYC).", "Together these used 82 vCPU-minutes."]}}